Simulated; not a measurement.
{"material": "amorphous SiO₂/largely crystalline HfO₂ with an oxide layer of 50% B and 50% Mg", "family": "dipole layers between amorphous silica and largely crystalline hafnia", "design": {"dopant": "Mg", "codopant": "B", "share": 50}, "added_cations_1e14_per_cm2": {"B": 3.63, "Mg": 3.63}, "method": "Learned potentials made this structure. NEP89 quenched the two films, and PET-MAD relaxed them, and then, with every mass set to 25 u, melted the middle of the stack at 5000 K, held it at 3200 K for 4.5 ps, cooled it to 1400 K in 9 ps and then to 100 K, and relaxed it. r²SCAN at 500 eV (PAW, Γ point, dipole correction) then relaxed it for up to 12 steps, towards 0.12 eV/Å. Atoms tagged 0 stayed where the potentials put them, and those tagged 2 moved as one body. The undoped stacks' and crystalline oxides' values were calculated beforehand in the DFT code, with the same PAW files. A threshold shift is the vacuum step of a blank, which is the same stack with a layer of HfO₂, less this stack's.", "check_against_measurements": "This method missed its check: for six elements, differences between mean shifts were 0.32 V off, where 0.25 was allowed and predicting no change gives 0.44. That supports a large change's direction, and not its size. The other quantities are unchecked.", "limits": "There is no silicon channel, gate metal or fixed charge, and the layer was put at the interface by hand. The potentials have no explicit long-range electrostatics. PET-MAD's energies favour large dipoles more than r²SCAN's do, so it probably exaggerates differences between layers. The slab's free faces can set its gap. The melt's height is fixed by an assumed volume for each oxide, which the added thickness mostly repeats.", "note": "This is one small glass. Its step scatters from glass to glass by 0.6 to 1.2 V, depending on the layer, so only the mean of many is a prediction. A state's shares are as the DFT code divides it among the atoms, and another division would give other shares.", "zero_of_the_shifts": "The blank only adds HfO₂ to HfO₂, which should shift nothing, yet its vacuum step lies 0.26 ± 0.05 V from that of the stack with no layer, for an unknown cause. So the zero of these shifts is unsure by about that much, and those from the blank were mostly more negative than the measured ones. This layer's mean shift is negative from the blank and positive from the stack with no layer, so the calculation doesn't show which way it moves a threshold.", "threshold_shift_of_all_cells_V": {"mean": -0.23, "standard_error": 0.079, "cells": 127, "mean_from_the_stack_with_no_layer": 0.039}, "r2SCAN": {"vacuum_step_hafnia_less_silica_eV": -2.123, "slab_gap_eV": 3.539, "highest_filled_state_shares": {"O": 0.94, "Si": 0.04, "Hf": 0.0, "B": 0.0, "Mg": 0.02}, "lowest_empty_state_shares": {"O": 0.39, "Si": 0.0, "Hf": 0.61, "B": 0.0, "Mg": 0.0}, "threshold_shift_V": 0.706, "largest_force_left_eV_per_angstrom": 0.09, "dopants": {"B": {"effective_coordination_number": 2.96, "oxygen_bond_angstrom": 1.364, "share_of_its_oxygens_on_Si": 0.11, "share_of_its_oxygens_on_Hf": 0.44}, "Mg": {"effective_coordination_number": 4.41, "oxygen_bond_angstrom": 2.03, "share_of_its_oxygens_on_Si": 0.35, "share_of_its_oxygens_on_Hf": 0.71}}, "Si_O_Si_bridges": 43, "oxygens_on_one_Si": 10, "O_O_bonds": 0}, "structure_from_the_learned_potentials": {"cell_angstrom": [10.5, 10.5, 29.0], "elements": "O O O O O O Si O O O O O Si Si O O Si O O Si O O Si Si O O O Si O Si Si O O O O O Si O O O Si O O Si Si Si O Si Si Si Si Si O O Si Si O O O O O Si O O Si O O O O O O O Hf O Hf Hf O Hf Hf Hf O Hf O O O O O O O Hf Hf O Hf Hf O O O O Hf O O O Hf O O O O Hf O O O O O Hf O O O Hf Hf Hf O Hf O O O Hf Hf O O O O O O O O O O Hf Hf O O O Hf O B Mg O O O O O Mg O O B Mg O Mg O O B B", "tags": "110111010000111101000011111101010110011010100010111110011111100110000001211121212222122121212111212211212112111221112111122221221122122221211122111111111111111111", "positions_angstrom": [[10.333, 4.602, 14.104], [1.672, 10.279, 12.947], [5.738, 10.232, 6.564], [3.701, 6.177, 13.793], [3.817, 3.16, 12.226], [4.778, 2.231, 9.965], [6.43, 6.566, 7.793], [2.523, 7.239, 11.742], [1.25, 0.537, 7.678], [0.655, 1.933, 5.557], [3.642, 8.702, 7.003], [6.142, 5.999, 9.314], [6.758, 0.299, 15.293], [4.823, 6.3, 10.179], [10.065, 1.276, 9.336], [3.964, 8.839, 13.119], [0.728, 7.141, 8.194], [2.195, 1.812, 9.764], [9.621, 7.134, 5.647], [8.644, 1.46, 8.532], [10.139, 5.967, 7.951], [3.02, 0.403, 5.885], [4.79, 3.454, 11.033], [8.462, 0.648, 13.046], [4.663, 8.129, 15.912], [8.352, 1.648, 11.799], [0.45, 5.68, 11.779], [0.856, 4.395, 15.37], [0.461, 9.756, 5.452], [3.853, 7.295, 12.637], [0.999, 1.764, 8.714], [4.196, 4.828, 10.338], [2.16, 6.698, 7.541], [0.972, 7.327, 9.731], [7.082, 0.956, 13.849], [4.944, 6.432, 7.078], [1.363, 0.512, 6.061], [7.96, 2.64, 9.513], [8.476, 9.518, 12.734], [7.773, 0.113, 8.306], [3.663, 1.09, 9.841], [8.379, 9.39, 6.135], [8.136, 0.542, 16.079], [7.14, 9.61, 7.192], [4.124, 10.233, 6.942], [3.674, 7.267, 7.713], [3.822, 0.822, 13.786], [10.28, 2.947, 6.542], [1.013, 7.116, 11.289], [9.538, 8.339, 13.065], [0.682, 0.011, 14.207], [7.879, 3.052, 11.115], [6.383, 3.589, 11.416], [0.056, 8.493, 7.598], [9.87, 8.713, 6.145], [3.29, 10.274, 12.693], [9.908, 0.926, 13.786], [0.099, 8.304, 11.869], [8.799, 4.247, 11.867], [10.411, 8.947, 14.403], [1.536, 0.544, 15.507], [9.252, 5.818, 6.595], [8.962, 2.128, 7.08], [5.09, 6.943, 11.642], [9.71, 5.275, 12.748], [9.746, 4.379, 5.951], [3.961, 7.389, 9.308], [6.796, 8.162, 7.856], [7.65, 5.815, 7.0], [4.055, 0.388, 8.436], [0.745, 3.134, 7.857], [3.629, 0.092, 11.135], [5.076, 6.705, 22.018], [9.902, 4.799, 19.037], [3.238, 8.234, 19.394], [8.544, 5.923, 18.021], [5.075, 2.821, 23.491], [6.843, 8.427, 19.44], [3.325, 4.117, 23.121], [5.185, 0.354, 18.101], [1.576, 2.821, 23.494], [6.826, 9.368, 23.119], [10.326, 0.338, 21.733], [6.825, 2.867, 21.537], [3.265, 6.628, 17.976], [5.078, 8.073, 23.489], [5.075, 0.013, 23.543], [2.347, 8.337, 15.868], [3.323, 2.866, 21.536], [3.43, 1.774, 15.417], [3.325, 9.367, 23.119], [8.639, 9.606, 19.615], [6.823, 4.117, 23.121], [10.483, 2.911, 19.37], [5.06, 6.928, 19.925], [6.804, 9.707, 17.884], [3.325, 0.339, 21.729], [10.197, 9.553, 17.526], [8.573, 6.703, 22.019], [10.329, 8.118, 21.533], [10.334, 1.593, 17.932], [8.585, 2.037, 19.821], [10.326, 9.365, 23.12], [1.6, 1.666, 19.933], [3.326, 5.59, 21.732], [1.891, 4.05, 19.056], [5.045, 1.585, 19.856], [1.575, 6.703, 22.017], [3.554, 9.57, 17.48], [10.343, 7.068, 17.727], [4.731, 5.136, 16.394], [8.576, 8.072, 23.49], [8.575, 0.014, 23.548], [6.697, 2.956, 19.451], [6.702, 4.584, 15.156], [6.633, 9.197, 15.023], [10.326, 2.865, 21.539], [8.635, 0.461, 17.98], [10.344, 8.448, 19.356], [3.276, 2.695, 19.408], [6.786, 1.706, 17.996], [5.076, 1.454, 22.018], [3.326, 8.116, 21.534], [1.575, 5.263, 23.544], [5.075, 5.263, 23.546], [5.21, 5.727, 18.294], [1.575, 1.453, 22.021], [8.577, 2.822, 23.494], [6.736, 7.043, 17.951], [7.091, 4.565, 18.365], [8.572, 5.263, 23.547], [6.824, 5.589, 21.731], [4.819, 4.064, 19.328], [6.829, 8.118, 21.534], [1.575, 8.071, 23.488], [6.828, 0.341, 21.731], [1.576, 0.012, 23.546], [1.27, 5.619, 18.017], [10.324, 4.117, 23.123], [1.484, 6.911, 19.833], [3.369, 1.702, 17.587], [8.562, 7.056, 19.797], [8.577, 1.454, 22.022], [10.323, 5.589, 21.733], [7.207, 5.869, 15.373], [1.363, 0.294, 17.677], [4.956, 9.414, 19.584], [1.577, 5.821, 15.861], [9.054, 6.768, 13.223], [6.384, 6.883, 14.963], [4.7, 3.301, 14.958], [3.386, 6.523, 15.688], [5.322, 0.758, 15.99], [0.247, 4.098, 16.827], [3.495, 8.782, 16.371], [0.384, 8.205, 16.174], [2.074, 3.383, 14.891], [3.409, 4.252, 13.627], [8.375, 6.042, 16.02], [1.633, 9.439, 19.286], [5.936, 8.11, 15.323], [5.413, 4.318, 15.5]]}, "structure_after_r2SCAN": {"cell_angstrom": [10.5, 10.5, 29.0], "elements": "O O O O O O Si O O O O O Si Si O O Si O O Si O O Si Si O O O Si O Si Si O O O O O Si O O O Si O O Si Si Si O Si Si Si Si Si O O Si Si O O O O O Si O O Si O O O O O O O Hf O Hf Hf O Hf Hf Hf O Hf O O O O O O O Hf Hf O Hf Hf O O O O Hf O O O Hf O O O O Hf O O O O O Hf O O O Hf Hf Hf O Hf O O O Hf Hf O O O O O O O O O O Hf Hf O O O Hf O B Mg O O O O O Mg O O B Mg O Mg O O B B", "tags": "110111010000111101000011111101010110011010100010111110011111100110000001211121212222122121212111212211212112111221112111122221221122122221211122111111111111111111", "positions_angstrom": [[10.156, 4.527, 14.13], [1.502, 10.193, 12.946], [5.738, 10.232, 6.564], [3.54, 6.103, 13.803], [3.772, 3.149, 12.22], [4.762, 2.162, 10.017], [6.43, 6.566, 7.793], [2.406, 7.16, 11.741], [1.25, 0.537, 7.678], [0.655, 1.933, 5.557], [3.642, 8.702, 7.003], [6.142, 5.999, 9.314], [6.511, 0.198, 15.315], [4.796, 6.266, 10.167], [10.063, 1.281, 9.336], [3.801, 8.769, 13.13], [0.728, 7.141, 8.194], [2.188, 1.806, 9.765], [9.621, 7.134, 5.647], [8.644, 1.46, 8.532], [10.139, 5.967, 7.951], [3.02, 0.403, 5.885], [4.74, 3.434, 11.022], [8.257, 0.542, 13.051], [4.397, 8.039, 15.941], [8.15, 1.551, 11.813], [0.338, 5.623, 11.816], [0.657, 4.272, 15.394], [0.461, 9.756, 5.452], [3.726, 7.218, 12.638], [0.999, 1.764, 8.714], [4.16, 4.79, 10.274], [2.16, 6.698, 7.541], [0.904, 7.288, 9.745], [6.878, 0.828, 13.868], [4.944, 6.432, 7.078], [1.363, 0.512, 6.061], [7.932, 2.608, 9.519], [8.292, 9.412, 12.727], [7.773, 0.113, 8.306], [3.63, 1.047, 9.854], [8.379, 9.39, 6.135], [7.857, 0.459, 16.144], [7.14, 9.61, 7.192], [4.124, 10.233, 6.942], [3.674, 7.267, 7.713], [3.612, 0.773, 13.79], [10.28, 2.947, 6.542], [0.895, 7.052, 11.297], [9.366, 8.243, 13.044], [0.49, -0.094, 14.193], [7.79, 2.984, 11.115], [6.324, 3.601, 11.401], [0.056, 8.493, 7.598], [9.87, 8.713, 6.145], [3.127, 10.204, 12.69], [9.705, 0.814, 13.794], [-0.055, 8.221, 11.867], [8.73, 4.143, 11.868], [10.226, 8.85, 14.394], [1.31, 0.434, 15.517], [9.252, 5.818, 6.595], [8.962, 2.128, 7.08], [4.986, 6.873, 11.667], [9.582, 5.196, 12.754], [9.746, 4.379, 5.951], [3.961, 7.389, 9.308], [6.796, 8.162, 7.856], [7.65, 5.815, 7.0], [4.055, 0.388, 8.436], [0.745, 3.134, 7.857], [3.512, 0.034, 11.144], [4.754, 6.609, 22.074], [9.608, 4.681, 19.04], [2.935, 8.123, 19.442], [8.245, 5.826, 18.078], [4.753, 2.725, 23.548], [6.541, 8.326, 19.493], [3.003, 4.021, 23.178], [4.886, 0.25, 18.15], [1.254, 2.726, 23.55], [6.504, 9.272, 23.175], [10.004, 0.242, 21.789], [6.503, 2.771, 21.593], [2.979, 6.52, 18.037], [4.756, 7.977, 23.546], [4.753, -0.082, 23.6], [2.069, 8.216, 15.929], [3.001, 2.77, 21.593], [3.209, 1.664, 15.443], [3.003, 9.272, 23.175], [8.344, 9.495, 19.672], [6.501, 4.021, 23.178], [10.183, 2.802, 19.424], [4.753, 6.818, 19.985], [6.51, 9.61, 17.954], [3.003, 0.243, 21.786], [9.891, 9.441, 17.568], [8.251, 6.608, 22.076], [10.007, 8.022, 21.589], [10.035, 1.484, 17.993], [8.27, 1.926, 19.878], [10.004, 9.269, 23.177], [1.291, 1.564, 19.994], [3.004, 5.494, 21.788], [1.585, 3.947, 19.125], [4.735, 1.477, 19.918], [1.253, 6.607, 22.073], [3.283, 9.463, 17.521], [10.064, 6.955, 17.77], [4.48, 5.052, 16.44], [8.254, 7.976, 23.546], [8.253, -0.082, 23.605], [6.379, 2.851, 19.503], [6.462, 4.497, 15.22], [6.385, 9.096, 15.068], [10.004, 2.769, 21.596], [8.331, 0.358, 18.04], [10.05, 8.336, 19.401], [2.963, 2.588, 19.454], [6.47, 1.621, 18.045], [4.754, 1.358, 22.075], [3.004, 8.021, 21.591], [1.253, 5.167, 23.601], [4.753, 5.167, 23.602], [4.914, 5.623, 18.354], [1.253, 1.358, 22.077], [8.255, 2.727, 23.55], [6.431, 6.955, 18.002], [6.793, 4.485, 18.47], [8.25, 5.167, 23.604], [6.502, 5.494, 21.788], [4.506, 3.949, 19.363], [6.507, 8.022, 21.59], [1.253, 7.976, 23.544], [6.506, 0.246, 21.787], [1.254, -0.083, 23.603], [0.985, 5.498, 18.04], [10.002, 4.021, 23.179], [1.176, 6.81, 19.892], [3.095, 1.604, 17.635], [8.261, 6.945, 19.858], [8.255, 1.359, 22.078], [10.001, 5.494, 21.79], [6.959, 5.783, 15.422], [1.054, 0.188, 17.68], [4.646, 9.313, 19.639], [1.364, 5.691, 15.908], [8.895, 6.674, 13.22], [6.134, 6.791, 15.008], [4.471, 3.204, 15.015], [3.14, 6.434, 15.688], [5.072, 0.643, 16.021], [0.05, 3.945, 16.849], [3.22, 8.672, 16.416], [0.091, 8.106, 16.199], [1.873, 3.278, 14.892], [3.212, 4.166, 13.62], [8.124, 5.964, 16.077], [1.334, 9.33, 19.318], [5.675, 8.016, 15.366], [5.171, 4.229, 15.551]]}, "run_times": ["melt and quench of 2 cells with the learned potential PET-MAD, 64 runs (162 atoms): 2,674 to 4,575 s each on 4 vCPUs (AMD EPYC, Intel Xeon).", "r²SCAN relaxation, 128 runs (162 atoms): 99 to 1,332 s each on 16 vCPUs (AMD EPYC, Intel Xeon).", "HSE06 single point, 4 runs (162 atoms): 365 to 832 s each on 16 vCPUs (AMD EPYC, Intel Xeon)."]}